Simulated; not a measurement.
{"formula": "K3NaMnCl6", "space_group": "R-3c", "property": "magnetic ordering temperature, exchange couplings and magnons", "method": {"name": "r²SCAN+U+rVV10 (U = 1.7 eV on Mn) fit to collinear orders' energies, with a classical Monte Carlo", "program": "The DFT code and UppASD 6.0.2", "known_error": "On oxides and fluorides with a U it was mostly too low, and came within a quarter of the measured ordering temperature for 7 of 9 in our first test but only 1 of 11 in a second, where it gave 0.1 to 2 times the measured one, and it was far too high for a ferromagnetic iodide."}, "notes": ["These values belong to the calculated collinear order, which may well not be the real one, and another order would have others.", "The couplings are from the energies of collinear orders, with the relaxed crystal held. 10 runs were made, in cells of up to 44 atoms. The k-meshes have 8 to 27 points.", "The model leaves out anisotropy, which can hold a collinear order against a small gain.", "The Curie–Weiss temperature is much rougher than an ordering temperature, and can have the wrong sign where couplings compete.", "A coupling's neighbours are the number of such pairs that an atom of its first site has, on average.", "With the same couplings, quantum spins S would have mean-field and Curie–Weiss temperatures (S + 1)/S times as large as these classical ones.", "With a U the couplings and magnons may still be too strong. Classical spins order too low, which can hide that in the temperature.", "The remaining notes are on the crystal's structure and ground state.", "In our tests on five chlorides and bromides, the gap in r²SCAN with a U was up to 1.5 eV too narrow.", "r²SCAN+U+rVV10 can choose the wrong magnetic order, or give one to a crystal that really has none."], "caution": "Some of these results are doubtful; see the notes after them.", "values": {"neel_temperature_K": null, "mean_field_temperature_K": null, "curie_weiss_temperature_K": -2.3, "model_keeps_the_order": false, "magnon_bandwidth_meV": null, "mean_spins_with_what_they_induce_μB": {"Mn": 5.0}, "chief_couplings": [{"pair": "Mn–Mn", "distance_Å": 6.89, "neighbours": 2, "spins": "opposed", "J_meV": -0.1}, {"pair": "Mn–Mn", "distance_Å": 7.26, "neighbours": 6, "spins": "opposed", "J_meV": -0.03}, {"pair": "Mn–Mn", "distance_Å": 8.28, "neighbours": 6, "spins": "parallel", "J_meV": -0.04}]}, "structure": {"cell": {"a": 11.932, "c": 13.778}, "sites": [["K", "18e", 0.3793, 0, 0.25], ["Na", "6a", 0, 0, 0.25], ["Mn", "6b", 0, 0, 0], ["Cl", "36f", 0.0282, 0.1834, 0.3898]], "relaxed_in": "r²SCAN+U+rVV10 (U = 1.7 eV on Mn)", "starting_structure": "a measured one from the Crystallography Open Database"}, "ground_state": {"method": "r²SCAN+U+rVV10", "program": "dft", "energy_above_hull_meV_per_atom": 0, "magnetic_order": "antiferromagnetic", "kind_of_order_is_decided_in_this_method": false}, "notes_on_the_results": {"notes": ["They are fitted to E = −Σ J e·e over pairs of unit vectors, so a positive J favours parallel spins. There are 3 couplings, out to 8.3 Å, which take in those of longer bonds. The fit misses the energies by 0.00 meV per spin, where those energies span 0.41 meV per spin. One of the orders lies 0.06 meV per spin below the calculated order.", "All of one atom's couplings add up to: Mn +0.12 meV. In such a sum each counts as positive where it favours this order. In the model, parallel spins lie 0.35 meV per spin above this order, with the structure held.", "Cooled in UppASD, the model ends in a spiral or canted state, 0.09 meV per spin below this order. That gain is 60.7% of the cooled state's energy. In that state the Mn–Mn pairs at 7.26 Å that are opposed in this order have a mean cosine of +0.26, and the Mn–Mn pairs at 8.28 Å that are parallel in this order have a mean cosine of −0.87.", "In a classical Monte Carlo (UppASD) the cooled state orders at 0.68 K, against 1.2 K in mean field. Since that state isn't the collinear order that was calculated, neither of its temperatures is given as a value.", "The remaining notes are on the crystal's structure and ground state.", "The magnetic order is undecided, since the lowest states are too close to rank with confidence.", "The gap depends on the order: in r²SCAN+U+rVV10 and on the same k-points, another state, with a net moment of 5.0 μB per formula unit, has a gap that is 0.17 eV narrower."]}, "run_times": {"this_property": ["r²SCAN+U+rVV10 single point, 10 runs (spin-polarised): from 10 s (22 atoms, 3×3×3 k-mesh) to 28 s (44 atoms, 8 k-points) on 16 vCPUs (AMD EPYC), summing to 2.8 min.", "UppASD, classical Heisenberg Monte Carlo temperature scan with the model's ground state (2 spins and 14 couplings per cell, supercells of some thousands of spins): 25 s on 16 vCPUs (AMD EPYC).", "Together these used 51 vCPU-minutes."]}}